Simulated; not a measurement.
{"formula": "Zn0.875Mg0.125GeO3", "space_group": "R-3", "property": "random alloy", "of": {"alloy": "Zn1-xMgxGeO3", "x": 0.125}, "method": {"name": "r²SCAN on a special quasirandom cell of 120 atoms, at 0 K and without the entropy of mixing; the gap is HSE06's without spin–orbit coupling, self-consistent on one k-point, plus what a dense mesh adds in the end members, and with degenerate band edges averaged", "program": "The DFT code, and icet 4.0 for the arrangement", "known_error": "In our tests on crystals other than halides to which it gave 4 to 6 eV, HSE06 missed 14 measured band gaps by 0.4 eV on average, nearly always too narrow, and 28 edges of absorption by as much, either way."}, "notes": ["In our tests two codes' mixing energies differed by up to 1.3 meV per atom, which here would be 0.06 eV in the interaction parameter.", "The cell holds only 3 Mg atoms, so it is a rough stand-in for a random alloy, above all for the bowing.", "The distances are means over each shared site's 6 nearest atoms.", "The formation energy is relative to hcp Zn, hcp Mg, diamond Ge and O₂ molecules.", "Coordinates of k are in the reciprocal axes of the conventional cell."], "values": {"band_gap_eV": 4.56, "band_gap_with_spin_orbit_eV": 4.56, "gap_type": "indirect", "valence_top_at": "near k = (0.3, −0.13, 0.26)", "conduction_bottom_at": "Γ", "least_direct_gap_eV": 4.82, "bowing_at_this_x_eV": 0.46, "end_members_gaps_in_this_structure_eV": {"ZnGeO3": 4.42, "MgGeO3": 5.94}, "mixing_energy_meV_per_atom": -0.4, "interaction_parameter_eV_per_shared_site": -0.02, "formation_energy_eV_per_atom": -1.83, "density_g_per_cm3": 6.1, "volume_Å3_per_atom": 9.84, "volume_above_vegards_law_percent": 0.0, "mean_nearest_neighbour_distances_Å": {"Zn–O": 2.14, "Mg–O": 2.11}}, "structure": {"cell": {"a": 4.963, "c": 13.844}, "sites": [[{"Zn": 0.875, "Mg": 0.125}, "6c", 0, 0, 0.1337], ["Ge", "6c", 0, 0, 0.344], ["O", "18f", 0.0153, 0.3765, 0.9236]], "relaxed_in": "r²SCAN", "starting_structure": "one between the relaxed ZnGeO3 and MgGeO3, both begun in the structure of ZnGeO3, which is a calculated one from the Materials Project"}, "ground_state": {"method": "r²SCAN", "program": "dft", "energy_above_hull_meV_per_atom": 16}, "notes_on_the_results": {"notes": ["Among measured and predicted phases the hull is of Zn2GeO4 (P4_122), GeO2 (P4_2/mnm) and MgZnGeO4 (P4_122), and lies 16 meV per atom below the end members in this structure, from which the mixing energy is taken.", "The structure is the supercell's average, in ZnGeO3's symmetry, and the atoms lie up to 0.11 Å from its sites. A learned potential took the relaxation's first steps, and DFT finished it.", "The Zn₂GeO₄ on the hull lies 8 meV per atom below a measured form, which is in space group R-3 (COD 9014631)."]}, "run_times": {"this_property": ["r²SCAN single point, 2 runs (10 atoms): 12 s (98 k-points, spin-polarised) and 21 s (432 k-points) on 4 vCPUs (AMD EPYC).", "r²SCAN relaxation (10 atoms, 98 k-points, 6 steps): 7 s on 4 vCPUs (Intel Xeon 6975P-C).", "r²SCAN single point with band energies, 3 runs (10 atoms, 98 k-points): from 5 s (bands at 22 k-points) to 12 s (bands at 139 k-points) on 4 vCPUs (AMD EPYC), summing to 23 s.", "The learned potential PET-MAD, first guess at the structure, which DFT may not use (10 atoms): 19 s on 4 vCPUs (AMD EPYC).", "r²SCAN single point, 4 runs (10 atoms): from 5 s (96 k-points) to 6 s (432 k-points) on 4 vCPUs (AMD EPYC), summing to 22 s.", "r²SCAN relaxation (10 atoms, 100 k-points, 4 steps): 6 s on 4 vCPUs (AMD EPYC).", "r²SCAN relaxation (120 atoms, 2×2×2 k-mesh, 4 steps): 58 s on 16 vCPUs (AMD EPYC).", "r²SCAN single point with band energies, 4 runs (10 atoms): from 3 s (12 k-points, bands at 4 k-points) to 11 s (100 k-points, bands at 139 k-points) on 4 vCPUs (AMD EPYC), summing to 22 s.", "r²SCAN single point with band energies (120 atoms, 1 k-point, bands at 10 k-points): 46 s on 16 vCPUs (AMD EPYC).", "The learned potential PET-MAD, relaxations of the shaken end members, with the choice of their supercell (120 atoms): 38 s on 4 vCPUs (Intel Xeon).", "HSE06 single point with band energies, 4 runs (10 atoms, bands at 4 k-points): from 12 s to 16 s (both of those: 4×4×4 k-mesh) on 16 vCPUs (AMD EPYC), summing to 55 s.", "icet and the learned potential PET-MAD, search for a special quasirandom structure, and its relaxation to start DFT from (120 atoms): 25 s on 4 vCPUs (Intel Xeon).", "r²SCAN+SOC single point with band energies, 2 runs (10 atoms, 12 k-points, bands at 4 k-points): 6 s each on 4 vCPUs (AMD EPYC).", "HSE06 single point with unfolded bands (120 atoms, 1 k-point, bands at 4 k-points): 25 min on 16 vCPUs (AMD EPYC).", "Together these used 7.6 vCPU-hours.", "Its runs, timed or not, include those on its pure end members."]}}